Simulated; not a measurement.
{"formula": "ZrTaMo2", "space_group": "Imm2", "property": "electric field gradients and quadrupole couplings", "method": {"name": "r²SCAN", "program": "dft", "known_error": "In our tests on 74 crystals, 83 quadrupole couplings of various elements lay typically 10% from the measured ones, and within 25% four times in five, though small ones can be far off."}, "notes": ["The gradients are for atoms at rest. Vzz is the tensor's principal value of largest size. A coupling is the size of eQVzz/h, for the isotope's tabulated quadrupole moment Q (Stone, IAEA, INDC(NDS)-0833, 2021). A site's number counts its element's sites in the structure's order.", "Spin–orbit coupling is left out, which can move the gradients at and beside Ta. In our tests it moved some heavy elements' by next to nothing, and Bi's in Bi₂Se₃ by over half."], "caution": "Some of these results are doubtful; see the notes after them.", "values": {"sites": {"Zr": {"Vzz_1e21_V_per_m2": 3.65, "asymmetry": 0.4, "isotope": "91Zr", "quadrupole_coupling_size_MHz": 15.5, "highest_NQR_line_MHz": 4.53}, "Ta": {"Vzz_1e21_V_per_m2": 7.54, "asymmetry": 0.52, "isotope": "181Ta", "quadrupole_coupling_size_MHz": 578, "highest_NQR_line_MHz": 120}, "Mo1": {"Vzz_1e21_V_per_m2": 6.46, "asymmetry": 0.44, "Vzz_axis": "along b", "isotope": "95Mo", "quadrupole_coupling_size_MHz": 3.43, "highest_NQR_line_MHz": 0.995}, "Mo2": {"Vzz_1e21_V_per_m2": 2.47, "asymmetry": 0.1, "Vzz_axis": "along c", "isotope": "95Mo", "quadrupole_coupling_size_MHz": 1.31, "highest_NQR_line_MHz": 0.393}}}, "structure": {"cell": {"a": 3.251, "b": 4.58, "c": 9.461}, "sites": [["Zr", "2a", 0, 0, 0], ["Ta", "2b", 0, 0.5, 0.2319], ["Mo", "2a", 0, 0, 0.4847], ["Mo", "2b", 0, 0.5, 0.7563]], "relaxed_in": "r²SCAN", "starting_structure": "a calculated one from the Alexandria database"}, "ground_state": {"method": "r²SCAN", "program": "dft", "energy_above_hull_meV_per_atom": 93, "magnetic_order": "none"}, "notes_on_the_results": {"notes": ["By Löwdin's projections, Mo1's d orbitals hold 5.44 electrons, and dxy + dx²−y² − (dxz + dyz)/2 − dz² is −0.12, with z along the axis of Vzz; Mo2's d orbitals hold 5.39 electrons, and dxy + dx²−y² − (dxz + dyz)/2 − dz² is +0.06, with z along the axis of Vzz. These counts move charge from anions to cations, so they compare only between sites with like neighbours, and to about 0.03 electron. A positive imbalance makes Vzz more positive, but uneven p orbitals, which aren't counted, often outweigh it.", "At Zr and Ta, a coarser mesh of k-points may change the gradient by up to a quarter, or by 0.04 × 10²¹ V/m² where it is small."]}, "run_times": {"this_property": ["r²SCAN single point with electric field gradients, 2 runs (4 atoms): 37 s (6,000 k-points) and 74 s (15,552 k-points) on 16 vCPUs (Intel Xeon).", "r²SCAN single point (4 atoms, 3,000 k-points): 54 s on 4 vCPUs (Intel Xeon).", "Together these used 33 vCPU-minutes."]}}